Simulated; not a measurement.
{"formula": "CaPd2B", "space_group": "P6_222", "property": "Bader charges", "method": {"name": "r²SCAN, with Bader's analysis of the density", "program": "our DFT code", "known_error": "In our tests on over 100 crystals, our DFT code's and VASP's mean charges of an element differed by 0.01 e in the median, and by about 0.3 e at most, in perchlorates, where our DFT code's match a calculation with all the electrons."}, "notes": ["A Bader charge is not an oxidation state: in a salt it's usually smaller, and in an alloy it also counts how the atoms share the space.", "Our own script averages the atoms' charges, and gives any maximum of the density on a bond between two like atoms of a non-metal or metalloid to those atoms.", "Electrons between the atoms, as in an electride, count as an atom's unless the density has a maximum there."], "values": {"mean_charges_e": {"Ca": 1.41, "Pd": -0.69, "B": -0.04}, "mean_basin_volumes_Å3": {"Ca": 12.8, "Pd": 21.2, "B": 9.7}}, "structure": {"cell": {"a": 5.439, "c": 7.597}, "sites": [["Ca", "3c", 0.5, 0, 0], ["Pd", "6i", 0.1475, 0.295, 0], ["B", "3d", 0.5, 0, 0.5]], "relaxed_in": "r²SCAN", "starting_structure": "a calculated one from the Alexandria database"}, "ground_state": {"method": "r²SCAN", "program": "our DFT code", "energy_above_hull_meV_per_atom": 77, "magnetic_order": "none"}, "run_times": {"this_property": ["Our DFT code, r²SCAN single point with Bader charges (12 atoms, 567 k-points): 32 s on 4 vCPUs (AMD EPYC)."]}}